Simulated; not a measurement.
{"formula": "Pd6AuAl2", "space_group": "Fmmm", "property": "Bader charges", "method": {"name": "r²SCAN, with Bader's analysis of the density", "program": "our DFT code", "known_error": "In our tests on over 100 crystals, our DFT code's and VASP's mean charges of an element differed by 0.01 e in the median, and by about 0.3 e at most, in perchlorates, where our DFT code's match a calculation with all the electrons."}, "notes": ["Sites are numbered by element in the order of the structure's list, and are given only where an element's atoms differ by 0.05 e or more.", "A Bader charge is not an oxidation state: in a salt it's usually smaller, and in an alloy it also counts how the atoms share the space.", "Our own script averages the atoms' charges, and gives any maximum of the density on a bond between two like atoms of a non-metal or metalloid to those atoms.", "Electrons between the atoms, as in an electride, count as an atom's unless the density has a maximum there.", "The values leave out spin–orbit coupling."], "values": {"mean_charges_e": {"Pd": -0.56, "Au": -0.49, "Al": 1.94}, "charges_of_unlike_sites_e": {"Pd1": -0.43, "Pd2": -0.63}, "mean_basin_volumes_Å3": {"Pd": 17.4, "Au": 17.5, "Al": 6.1}}, "structure": {"cell": {"a": 4.153, "b": 10.382, "c": 12.427}, "sites": [["Pd", "8h", 0, 0.3342, 0], ["Pd", "16m", 0, 0.1525, 0.1748], ["Au", "4a", 0, 0, 0], ["Al", "8i", 0, 0, 0.3422]], "relaxed_in": "r²SCAN", "starting_structure": "a calculated one from the Alexandria database"}, "ground_state": {"method": "r²SCAN", "program": "our DFT code", "energy_above_hull_meV_per_atom": 37, "magnetic_order": "none"}, "run_times": {"this_property": ["Our DFT code, r²SCAN single point with Bader charges (9 atoms, 648 k-points): 47 s on 4 vCPUs (Intel Xeon)."]}}